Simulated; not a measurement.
{"formula": "CaPd6Sn", "space_group": "P-6m2", "property": "orbital make-up of the electronic states", "method": {"name": "r²SCAN, with Löwdin's projections of the states", "program": "our DFT code", "known_error": "In our tests on 61 crystals, our DFT code and VASP agreed within 0.05 eV on a centre and 1 point on a share nine times in ten, but another choice of orbitals often changes a share by 10 to 60% of itself, and typically moves a centre by 0.1 eV, or by 0.3 for an early metal's d and 0.7 for a metal's p."}, "notes": ["Our DFT code projects the states on free atoms' orbitals, made orthogonal by Löwdin's method, and our own script averages over energy, so counts and shares are approximate.", "A shell's centre is the mean energy of the middle 80% of its filled states, over all its element's atoms, and its marks are the means around their 10% and 90% points. Its count includes its share of the bonds, so a formally empty shell has one too.", "Energies are from the Fermi level, and states are counted down to −12 eV, or −17 for Sn 5s and Sn 5p. A shell may have gaps between its marks, so its centre is a mean and needn't be a level. Weight in a distant band can pull a mark far out, and the centre too.", "Densities of states are of both spins, and are converged to about 5%, except beside narrow peaks and in dips. Those at the Fermi level are averaged over about 0.1 eV, so beside a steep edge they take in its tail.", "The rest of the states lies in shells that aren't named, such as most elements' outer s, or in no orbital, as between the atoms. Most metals' empty p shells aren't projected on, so their neighbours' counts and shares take in part of that weight.", "The empty d shell of Ca is projected on for the shares, and not for the counts.", "The d shell of Ca is wide enough to take in part of the neighbours' states, so its weight at the Fermi level can be too high.", "These states are calculated without spin–orbit coupling, which would split Sn 5p."], "values": {"filled_shells": {"Pd 4d": {"electrons_per_atom": 9.5, "centre_eV": -2.48, "lower_mark_eV": -4.2, "upper_mark_eV": -0.8}, "Sn 5s": {"electrons_per_atom": 1.4, "centre_eV": -7.91, "lower_mark_eV": -9.0, "upper_mark_eV": -1.8}, "Sn 5p": {"electrons_per_atom": 2.5, "centre_eV": -3.95, "lower_mark_eV": -5.3, "upper_mark_eV": -1.2}}, "states_at_the_fermi_level_per_eV_per_atom": 0.26, "mean_states_per_eV_per_atom_in_ranges_from_the_fermi_level": {"−1.5 to 0 eV": 1.32, "−0.3 to 0 eV": 0.64, "0 to 0.3 eV": 0.26, "0 to 1.5 eV": 0.3}, "shares_at_the_fermi_level_percent": {"Pd 4d": 50, "Sn 5p": 10, "Ca 3d": 5, "Sn 5s": 4, "the rest": 30}, "states_at_the_fermi_level_per_eV_per_atom_of_its_element": {"Ca 3d": 0.11, "Pd 4d": 0.17, "Sn 5s": 0.084, "Sn 5p": 0.21}}, "structure": {"cell": {"a": 5.756, "c": 4.6}, "sites": [["Ca", "1a", 0, 0, 0], ["Pd", "3j", 0.4999, 0.5001, 0], ["Pd", "3k", 0.8282, 0.1718, 0.5], ["Sn", "1d", "1/3", "2/3", 0.5]], "relaxed_in": "r²SCAN", "starting_structure": "a calculated one from the Alexandria database"}, "ground_state": {"method": "r²SCAN", "program": "our DFT code", "energy_above_hull_meV_per_atom": 36, "magnetic_order": "none"}, "notes_on_the_results": {"notes": ["Within 1.5 eV of the Fermi level the density of states, per eV and atom and averaged over about 0.1 eV, is highest (2.71) at −1.25 eV. It stays above half of that from −2.63 to −1.12 eV, which reaches beyond those 1.5 eV. Within 1.5 eV of the Fermi level it is lowest (0.23) at +0.05 eV."]}, "run_times": {"this_property": ["Our DFT code, r²SCAN single point with density of states, 2 runs (8 atoms, 392 k-points, 2,366-point k-mesh for the density of states): 64 to 65 s each on 4 vCPUs (AMD EPYC).", "Of these, the runs added for the analysis of the shells (methods run: r²SCAN) used 4.3 vCPU-minutes.", "Of these, the runs added for the analysis of the Fermi level (methods run: r²SCAN) used 4.3 vCPU-minutes.", "A calculation may also rest on runs that weren't added for it."]}}